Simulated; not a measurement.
{"material": "amorphous Zn₅₅Ga₂₈Zr₁₇ oxide", "family": "amorphous oxide semiconductors", "design": {"base": "Zn", "second": "Ga", "second_percent": 28, "third": "Zr", "third_percent": 17, "fourth": null, "fourth_percent": 0}, "nominal_atomic_percent": {"Ga": 12.12, "O": 56.71, "Zn": 23.81, "Zr": 7.36}, "method": "One cell of this glass, which learned potentials quenched from the melt and DFT then relaxed. One cell's values scatter about the glass's. Springs kept the hot anions from pairing. So fast a quench leaves more disorder than a real glass has, and the composition may really crystallise or unmix. VASP then calculated the cells in r²SCAN+rVV10 at one k-point, without spin. A learned potential proposes how the ions follow a strain or a field, and directions in which it slides are pinned. That can leave one cell's modulus a fifth too high. The moduli are Voigt's averages, an upper bound. Neighbours are counted within 1.32 times the cation's usual distance to its three nearest anions, and their means are over the cations. The mean bond length averages each kind of bond's median. The formation energy is from the elements' crystals and molecules, with no correction. The electrons' responses are plain r²SCAN's. The spectrum is of independent electrons on a finer mesh, with the empty bands raised by HSE06's shift. Tauc's line is fitted where α is 30,000 to 200,000 per cm, and no gap is given where it ends well below the cells' lowest transitions. The index is at 633 nm, from ε∞ in a finite field, with that spectrum's dispersion.", "check_against_measurements": {"summary": "Against measurements on dense films and bulk glasses of oxides and oxynitrides, this method's mean error, and its root-mean-square error in a change, were: density 1% low and 5% (45 cases); Young's modulus 18% low and 21% (29 cases); index 1% high and 3% (34 cases); dielectric constant κ 3% low and 37% (76 cases); Tauc gap 13% low and 23% (31 cases, and 1 with no value). Over amorphous materials of all sorts, they were 1% high and 2% for 50 bond lengths, and 1% high and 13% for 53 coordination numbers. No formation energy or thermal conductivity was compared.", "properties": {"density": {"bar": "met", "least_change_taken_as_resolved": "12%"}, "Young's modulus": {"bar": "missed, with an error in a change of 21% (23% among films), against a bar of 11% and 64% for predicting no change", "least_change_taken_as_resolved": "26%"}, "refractive index": {"bar": "missed, with an error in a change of 4.1% among films, against a bar of 3.5% and 19% for predicting no change", "least_change_taken_as_resolved": "7%"}, "dielectric constant κ": {"bar": "missed, with an error in a change of 37% (45% among films), against a bar of 15% and 90% for predicting no change", "least_change_taken_as_resolved": "57%"}, "mean bond length": {"bar": "missed, with an error in a change of 2.7% among films, against a bar of 2% and 22% for predicting no change", "least_change_taken_as_resolved": "4%"}, "mean coordination number": {"bar": "missed, with an error in a change of 13% (15% among films), against a bar of 10% and 69% for predicting no change", "least_change_taken_as_resolved": "17%"}}}, "atoms_in_the_cell": {"Ga": 12, "O": 58, "Zn": 24, "Zr": 8}, "density_g_per_cm3": 5.53, "youngs_modulus_gpa": 112.193, "mean_coordination": 4.682, "mean_bond_length_angstrom": 1.996, "formation_energy_ev_per_atom": -2.174, "bulk_modulus_gpa": 95.978, "shear_modulus_gpa": 42.98, "failures": [], "structure_from_the_learned_potential": {"cubic_cell_side_angstrom": 10.658, "positions_angstrom": {"Ga": [[3.367, 8.952, 4.724], [9.956, 9.759, 8.706], [6.809, 7.656, 1.655], [7.831, 0.747, 7.568], [2.152, 1.814, 0.705], [5.874, 3.364, 6.815], [2.136, 7.706, 2.365], [6.316, 4.097, 4.125], [1.566, 7.98, 9.845], [7.887, 7.273, 9.57], [5.645, 5.605, 10.448], [6.767, 6.066, 7.277]], "O": [[2.636, 7.99, 8.365], [9.727, 7.355, 5.061], [0.252, 9.975, 7.159], [0.292, 6.892, 7.524], [6.474, 0.924, 10.441], [9.943, 5.62, 2.048], [0.935, 1.679, 10.001], [4.517, 7.892, 5.675], [8.084, 4.072, 3.495], [0.366, 8.343, 2.218], [3.648, 1.14, 10.518], [0.557, 4.775, 4.319], [7.585, 7.226, 3.234], [2.48, 3.447, 1.432], [3.837, 5.813, 9.881], [8.718, 8.451, 8.42], [6.097, 9.448, 1.908], [10.583, 2.602, 1.89], [8.127, 2.8, 1.105], [5.294, 3.826, 2.425], [5.224, 5.662, 4.211], [4.946, 10.455, 5.078], [10.384, 0.062, 3.825], [5.305, 2.811, 5.122], [5.155, 5.05, 7.334], [2.311, 10.347, 5.264], [4.771, 9.462, 10.049], [1.645, 4.347, 9.107], [7.538, 5.933, 0.329], [0.538, 6.498, 10.308], [3.62, 10.585, 7.534], [6.006, 3.771, 10.252], [1.841, 2.06, 6.713], [4.655, 1.085, 2.224], [9.053, 0.71, 9.009], [10.487, 4.387, 6.821], [4.63, 2.239, 7.643], [7.506, 2.61, 7.522], [0.374, 9.361, 10.089], [7.212, 4.686, 5.92], [8.217, 8.341, 0.498], [2.42, 5.905, 2.13], [6.353, 10.407, 7.886], [8.419, 10.425, 6.137], [2.528, 5.316, 6.409], [5.259, 6.752, 1.245], [1.804, 7.706, 4.515], [3.578, 8.814, 2.915], [9.501, 3.695, 9.634], [6.995, 7.631, 6.323], [9.76, 2.283, 5.056], [2.651, 8.387, 0.633], [2.558, 2.23, 4.28], [1.973, 0.288, 1.769], [9.251, 0.387, 1.311], [7.179, 1.391, 2.944], [6.108, 6.954, 9.001], [8.272, 5.677, 8.377]], "Zn": [[7.555, 10.223, 0.716], [5.745, 9.265, 6.5], [4.122, 5.964, 5.736], [1.529, 2.561, 8.427], [5.914, 0.089, 3.499], [0.28, 10.046, 1.262], [1.613, 0.636, 3.656], [9.033, 5.944, 3.784], [3.722, 2.76, 2.909], [0.838, 4.407, 2.44], [8.834, 3.654, 6.092], [6.266, 7.294, 4.565], [4.321, 7.775, 9.278], [10.553, 8.775, 4.059], [4.303, 5.633, 2.489], [8.792, 8.438, 6.445], [1.004, 3.222, 5.4], [10.22, 0.493, 5.795], [9.918, 7.238, 1.027], [2.299, 5.126, 0.244], [3.251, 5.125, 8.181], [8.388, 4.66, 1.493], [7.629, 3.844, 9.202], [2.065, 9.513, 7.291]], "Zr": [[10.46, 5.315, 8.614], [0.858, 6.245, 5.708], [9.129, 1.838, 3.091], [4.862, 0.604, 8.985], [3.661, 1.347, 5.947], [6.147, 2.302, 1.201], [4.017, 9.962, 1.183], [9.689, 1.962, 10.615]]}}, "structure_relaxed_by_dft": {"cubic_cell_side_angstrom": 10.686, "positions_angstrom": {"Ga": [[3.396, 8.991, 4.739], [9.983, 9.784, 8.741], [6.789, 7.771, 1.732], [7.84, 0.751, 7.608], [2.164, 1.84, 0.707], [5.9, 3.364, 6.837], [2.141, 7.731, 2.394], [6.335, 4.096, 4.128], [1.585, 8.006, 9.879], [7.91, 7.25, 9.585], [5.667, 5.59, 10.446], [6.793, 6.074, 7.273]], "O": [[2.65, 8.016, 8.387], [9.767, 7.371, 5.063], [0.248, 9.999, 7.185], [0.289, 6.899, 7.514], [6.491, 0.905, 10.461], [9.966, 5.63, 2.055], [0.928, 1.691, 10.049], [4.547, 7.912, 5.685], [8.104, 4.088, 3.476], [0.36, 8.372, 2.224], [3.701, 1.222, 10.567], [0.548, 4.794, 4.325], [7.604, 7.254, 3.265], [2.463, 3.475, 1.454], [3.851, 5.836, 9.91], [8.749, 8.46, 8.469], [6.092, 9.527, 1.92], [10.581, 2.619, 1.895], [8.121, 2.81, 1.06], [5.306, 3.832, 2.416], [5.236, 5.67, 4.215], [4.947, 10.485, 5.11], [10.404, 0.073, 3.832], [5.319, 2.797, 5.132], [5.166, 5.06, 7.339], [2.316, 10.38, 5.282], [4.73, 9.516, 10.077], [1.668, 4.354, 9.115], [7.619, 5.752, 0.138], [0.545, 6.507, 10.318], [3.606, 10.64, 7.564], [5.949, 3.728, 10.248], [1.823, 2.052, 6.727], [4.65, 1.107, 2.245], [9.07, 0.706, 9.053], [10.542, 4.368, 6.843], [4.624, 2.262, 7.661], [7.527, 2.62, 7.563], [0.371, 9.383, 10.135], [7.229, 4.671, 5.917], [8.19, 8.294, 0.518], [2.445, 5.929, 2.132], [6.349, 10.439, 7.916], [8.441, 10.434, 6.179], [2.539, 5.33, 6.421], [5.363, 6.724, 1.243], [1.825, 7.727, 4.509], [3.605, 8.85, 2.92], [9.558, 3.684, 9.618], [7.029, 7.655, 6.337], [9.766, 2.284, 5.072], [2.666, 8.412, 0.65], [2.556, 2.244, 4.301], [1.983, 0.304, 1.776], [9.266, 0.383, 1.315], [7.194, 1.419, 2.923], [6.123, 6.961, 9.012], [8.333, 5.695, 8.318]], "Zn": [[7.586, 10.244, 0.69], [5.789, 9.285, 6.523], [4.139, 5.981, 5.754], [1.508, 2.552, 8.45], [5.916, 0.175, 3.551], [0.281, 10.087, 1.28], [1.612, 0.642, 3.674], [9.061, 5.956, 3.799], [3.727, 2.782, 2.934], [0.845, 4.412, 2.448], [8.857, 3.631, 6.18], [6.274, 7.303, 4.591], [4.339, 7.799, 9.32], [10.567, 8.81, 4.06], [4.327, 5.642, 2.476], [8.845, 8.429, 6.485], [0.981, 3.231, 5.418], [10.237, 0.496, 5.823], [9.96, 7.246, 1.028], [2.312, 5.143, 0.239], [3.285, 5.111, 8.202], [8.402, 4.666, 1.519], [7.668, 3.949, 9.308], [2.07, 9.541, 7.309]], "Zr": [[10.505, 5.323, 8.628], [0.877, 6.263, 5.706], [9.146, 1.84, 3.1], [4.864, 0.631, 9.009], [3.655, 1.364, 5.972], [6.13, 2.307, 1.166], [4.023, 10.01, 1.203], [9.697, 1.976, 10.642]]}}, "run_times": ["melt and quench on the learned potential PET-MAD-S 1.6 (with VASP's single points, to correct its pressure), 6 runs (97 to 102 atoms): 3,076 to 4,918 s each on 16 vCPUs (AMD EPYC).", "r²SCAN+rVV10 relaxation in VASP, 6 runs (97 to 102 atoms): 601 to 3,053 s each on 16 vCPUs (AMD EPYC, Intel Xeon).", "r²SCAN response to a field in VASP, 4 runs (97 to 102 atoms): 1,811 to 2,482 s each on 16 vCPUs (AMD EPYC).", "r²SCAN+rVV10 force constants in VASP, 4 runs (97 to 102 atoms): 1,244 to 1,709 s each on 16 vCPUs (AMD EPYC).", "r²SCAN+rVV10 elastic constants in VASP, 6 runs (97 to 102 atoms): 1,869 to 2,680 s each on 16 vCPUs (AMD EPYC).", "HSE06 levels in VASP, 4 runs (97 to 102 atoms): 385 to 486 s each on 16 vCPUs (AMD EPYC).", "r²SCAN optical spectrum in VASP, 4 runs (97 to 102 atoms): 889 to 1,989 s each on 16 vCPUs (AMD EPYC)."]}